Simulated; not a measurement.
{"formula": "RbLiPaTe4", "space_group": "P2_1/m", "property": "magnetic ground state among collinear orders", "method": {"name": "r²SCAN+rVV10", "program": "dft", "known_error": "On compounds of Ce, Yb and the actinides in our tests, it told rightly whether a magnet has a net moment or is an antiferromagnet in 29 of 41, and gave moments to 30 of 43 that have no magnetic order. Its competing phases and elements may have used any of our builds. Put on one zero, their energies agreed within 0.13 meV per atom in nine of ten, but about one magnetic run in fifty ended in another state."}, "notes": ["The values leave out spin–orbit coupling.", "Few compounds of Pa have been made, so a missing competing phase is likelier than usual.", "DFT can miss strong correlation in the 5f bands of protactinium, so the real states at the Fermi level may be quite different."], "structure": {"cell": {"a": 7.648, "b": 6.271, "c": 10.08, "beta": 109.87}, "sites": [["Rb", "2e", 0.2261, 0.25, 0.0535], ["Li", "2e", 0.7419, 0.25, 0.6896], ["Pa", "2e", 0.2714, 0.25, 0.5631], ["Te", "2e", 0.5398, 0.25, 0.852], ["Te", "2e", 0.5618, 0.25, 0.4136], ["Te", "4f", 0.0257, 0.5092, 0.6988]], "relaxed_in": "r²SCAN+rVV10", "starting_structure": "a calculated one from the Alexandria database"}, "values": {"magnetic_order": "none", "kind_of_order_is_decided_in_this_method": true, "net_moment_μB_per_formula_unit": 0.0}, "ground_state": {"method": "r²SCAN+rVV10", "program": "dft", "energy_above_hull_meV_per_atom": 57}, "notes_on_the_results": {"notes": ["No lower state came from starting with parallel or opposed spins.", "Spin–orbit coupling takes the ground state's density of states at the Fermi level from 0.15 to 0.24 per eV per atom."]}}